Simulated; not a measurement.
{"material": "R-3m Sb(0001) on Fm-3m Co(111)", "family": "joints between two conductors", "design": {"substrate": "Co Fm-3m", "film": "Sb", "fit": 1}, "method": "One abrupt interface between two stoichiometric slabs in vacuum, at 0 K, with the film strained to the substrate. Indices are on the axes of each space group's standard setting. Each crystal was relaxed beforehand in r²SCAN+rVV10 in VASP. The learned potential PET-MAD ranked its faces and endings, and with D3 chose the arrangement, and but for magnetic metals and some other magnets set the film's thinning and inner displacements and each slab's far face, which DFT holds as they are. r²SCAN+rVV10 in our DFT code (PAW, 480 eV, dipole correction) relaxed up to 6 Å on each side of the interface, and the same atoms of each slab alone, for up to three pairs of endings. The values are those of the pair with the highest work of separation less the cost of its two cuts, which is the potential's less what the bare slabs gain in DFT.", "check_against_measurements": {"summary": "The works were compared with published values for 30 pairs. The 6 pairs of solid elements, whose values rest on estimated surface energies, were 0.27 J/m² off (root mean square), but the 24 of a metal on a carbide, nitride or boride, mostly measured as liquid drops and then raised by 28% (the median by which the solid metals' calculated surface energies exceed their liquids' measured surface tensions), were 1.3 J/m² too high on average, and their differences hardly beat predicting none (1.15 against 1.26 J/m²). The work functions of 41 faces, nearly all of elements, were 0.31 eV off, and 0.11 eV too low on average. Works between other compounds, and the distance, are unchecked. About a fifth of the library was added after this comparison: most of its magnets, ordered alloys and semimetals, every crystal of over 24 atoms, and those with Pr, Nd or a noble gas.", "properties": {"work of separation": {"bar": "missed, with an error in a change of 1.18 J/m², against a bar of 0.45 and 1.44 for predicting no change", "least_change_taken_as_resolved": "1.45 J/m²"}, "contact potential": {"bar": "missed, with an error in a change of 0.41 eV, against a bar of 0.30 and 0.82 for predicting no change", "least_change_taken_as_resolved": "0.45 eV"}}}, "warnings": ["Nothing tests how far the two crystals would react in time, or whether this interface could be grown. Other faces, endings or oxygen contents can give very different values."], "caution": "Some of these results are doubtful; see the notes after them.", "substrate": {"formula": "Co", "space_group": "Fm-3m", "lattice_lengths_A": [3.502, 3.502, 3.502], "face": "(111)", "cells_in_the_ending": 1, "outer_planes_before_relaxing": "Co, Co at 2.0 Å", "bare_work_function_eV": 5.19}, "film": {"formula": "Sb", "space_group": "R-3m", "lattice_lengths_A": [4.33, 4.33, 11.337], "face": "(0001)", "cells_in_the_ending": 1, "outer_planes_before_relaxing": "Sb, Sb at 1.5 Å", "note": "The lattice lengths are the unstrained crystal's, and the bare levels the strained film's.", "bare_work_function_eV": 4.17}, "fit": "1 cell of Sb(0001) on 3 of Co(111), with [11-20] along [1-21], in 15.9 Å² and 26 atoms; the film is strained by −0.9% and −0.9% in the plane and +1.2% along its normal", "values": {"work_of_separation_J_per_m2": 1.66, "shortest_distance_across_A": 2.63, "contact_potential_eV": -1.02}, "standard_errors": {}, "definitions": {"work_of_separation_J_per_m2": "The energy to part the interface into two relaxed slabs, with the film still strained.", "shortest_distance_across_A": "The shortest distance between an atom of the substrate and one of the film.", "contact_potential_eV": "The film's work function less the substrate's, on the bare faces that join."}, "search": ["the learned potential PET-MAD, with D3's dispersion, relaxed 32 placings, and has a work of separation of 2.36 J/m² for this one", "Sb ends, before relaxing and in one cell of its face, in Sb, Sb at 1.5 Å", "the potential has no spin, and was given Ni in place of Co", "in the search, ferromagnetic Co kept its bulk's structure throughout"], "other_endings": [], "bonding": "shortest distance across 2.63 Å (Sb–Co, the film's atom first); contacts within 1.17 times their covalent radii and 0.7 Å of both atoms' shortest: Sb–Co 18.8 per nm² at 2.63–2.65 Å", "structure": {"cell_A": [[0.0, 4.289, 0.0], [-3.715, -2.145, 0.0], [0.0, 0.0, 38.4]], "symbols": "Co Co Co Co Co Co Co Co Co Co Co Co Co Co Co Co Co Co Sb Sb Sb Sb Sb Sb Sb Sb", "substrate_atoms": 18, "positions_from_the_learned_potential_A": [[-1.24, 0.71, 6.63], [-2.48, 1.43, 8.66], [-2.48, 0.0, 10.68], [-1.24, 0.71, 12.7], [-2.48, 1.43, 14.72], [-2.48, 0.0, 16.74], [-2.48, -1.43, 6.63], [-3.71, -0.71, 8.66], [0.0, 0.0, 10.68], [-2.48, -1.43, 12.7], [-0.0, 1.43, 14.72], [0.0, 0.0, 16.74], [-0.0, 2.86, 6.63], [-1.24, 3.57, 8.66], [-1.24, 2.14, 10.68], [0.0, 2.86, 12.7], [-1.24, 3.57, 14.72], [-1.24, 2.14, 16.74], [-0.0, 1.43, 31.77], [-1.24, -0.71, 30.25], [-2.47, 1.43, 27.9], [-0.0, 1.43, 26.39], [-1.24, -0.71, 24.1], [-2.48, 1.43, 22.55], [-0.0, 1.43, 20.44], [-1.24, 3.57, 18.81]], "relaxed_positions_A": [[-1.24, 0.71, 6.63], [-2.48, 1.43, 8.66], [-2.48, 0.0, 10.68], [-1.24, 0.71, 12.69], [-2.47, 1.43, 14.71], [-2.49, 0.01, 16.68], [-2.48, -1.43, 6.63], [-3.71, -0.71, 8.66], [0.0, 0.0, 10.68], [-2.47, -1.43, 12.69], [0.0, 1.43, 14.71], [0.01, 0.0, 16.69], [0.0, 2.86, 6.63], [-1.24, 3.57, 8.66], [-1.24, 2.14, 10.68], [0.0, 2.86, 12.69], [-1.24, 3.57, 14.71], [-1.25, 2.13, 16.69], [0.01, 1.44, 31.85], [-1.23, -0.7, 30.33], [-2.47, 1.44, 27.98], [0.01, 1.44, 26.47], [-1.23, -0.71, 24.18], [-2.49, 1.42, 22.61], [0.02, 1.44, 20.51], [-1.24, 3.56, 18.9]], "largest_force_eV_per_A": 0.035}, "notes_on_the_results": {"warnings": ["Sb has few states at its Fermi level, which its faces, strain or doping can therefore move, and it's calculated without spin–orbit coupling."]}, "run_times": ["structure search with the learned potential PET-MAD and D3 (26 atoms): 68 s on 16 vCPUs (AMD EPYC).", "r²SCAN+rVV10 relaxation of a slab in our DFT code, 3 runs (8 to 26 atoms): 36 to 78 s each on 16 vCPUs (AMD EPYC, Intel Xeon).", "r²SCAN+rVV10 single point of a slab in our DFT code, 3 runs (8 to 26 atoms): 37 to 612 s each on 16 vCPUs (AMD EPYC, Intel Xeon)."]}